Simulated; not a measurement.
{"formula": "CuNiF5", "space_group": "P-1", "property": "relaxed structure and formation energy", "method": {"name": "r²SCAN+U (U = 3 eV on Cu and 2.4 eV on Ni)", "program": "dft", "known_error": "On oxides, oxysalts and halides of mono- and divalent Cu in our tests, each left out of the fit of its elements' energies, it missed measured formation enthalpies by 0.02 eV per atom on average. Its competing phases and elements may have used one too. Put on one zero, their energies agreed within 0.13 meV per atom in nine of ten, but about one magnetic run in fifty ended in another state."}, "notes": ["A learned potential took the relaxation's first steps, and DFT finished it. No distortion of lower symmetry was looked for, except any that an order of spins or orbitals brings, so the crystal may be unstable against one.", "The hull is built from a list of measured and predicted phases of these elements, in the same method. Most of those were relaxed by a learned potential and then loosely by DFT, which in a few left the potential's cell as it was.", "The energies of the metals with a U, and of O₂, F₂ and Cl₂, each have a shift that is fitted to measured formation enthalpies.", "In our tests on fluorides of Cr and Co, the method favoured the metal's higher valence by about 0.2 eV per metal atom, which bears on the energy above the hull.", "The states at the Fermi level are averaged over about 0.1 eV.", "A label such as F1 counts that element's sites, in the structure's order.", "The formation energy is relative to Cu's fitted energy, Ni's fitted energy and F₂'s fitted energy.", "Our list of phases has no other structure of this formula, so none was compared.", "r²SCAN+U can choose the wrong magnetic order, or give one to a crystal that really has none."], "caution": "Some of these results are doubtful; see the notes after them.", "values": {"formation_energy_eV_per_atom": -1.812, "energy_above_hull_meV_per_atom": 76, "band_gap_eV": 0.0, "states_at_fermi_level_per_eV_per_atom": 0.16, "unenhanced_sommerfeld_coefficient_mJ_per_K2_per_mol_of_atoms": 0.37, "density_g_per_cm3": 4.39, "volume_Å3_per_atom": 11.73, "magnetic_order": "ferromagnetic", "kind_of_order_is_decided_in_this_method": true, "net_moment_μB_per_formula_unit": 2.0, "dimensions_of_bonding": 3, "is_polar": false, "nearest_neighbours_Å": {"Ni–F": 1.83, "Cu–F": 1.86}, "neighbours": {"Cu": "6 F (2 at 1.86, 2 at 1.88 and 2 at 2.63 Å) [CuF₄ square]", "Ni": "6 F (2 at 1.83, 2 at 1.86 and 2 at 1.95 Å) [NiF₆ octahedron]", "F1": "2 Ni at 1.86 Å (180° apart)", "F2": "1 Ni at 1.83 Å and 1 Cu at 1.86 Å (Ni–F–Cu 148°)", "F3": "2 Cu at 1.88 and 2.63 Å and 1 Ni at 1.95 Å"}, "shortest_distances_of_other_pairs_Å": {"Cu–Ni": 3.43, "Cu–Cu": 3.71, "Ni–Ni": 3.71}, "lowest_mixture_of_other_formulas": [{"formula": "CuF3", "space_group": "R-3c", "share_of_atoms": 0.571, "formation_energy_eV_per_atom": -1.573, "structure_is_from": "our own calculations"}, {"formula": "NiF2", "space_group": "P4_2/mnm", "share_of_atoms": 0.429, "formation_energy_eV_per_atom": -2.309, "structure_is_from": "the Materials Project"}], "energy_above_that_mixture_meV_per_atom": 76}, "structure": {"cell": {"a": 3.711, "b": 4.749, "c": 5.114, "alpha": 92.05, "beta": 104.17, "gamma": 108.8}, "sites": [["Cu", "1a", 0, 0, 0], ["Ni", "1g", 0, 0.5, 0.5], ["F", "1h", 0.5, 0.5, 0.5], ["F", "2i", 0.0889, 0.8351, 0.324], ["F", "2i", 0.224, 0.754, 0.8481]], "relaxed_in": "r²SCAN+U (U = 3 eV on Cu and 2.4 eV on Ni)", "before_relaxation": {"source": "a calculated one, made by putting other elements into a structure from the Materials Project or the Crystallography Open Database and relaxing it with the learned potential PET-OMat", "space_group": "P-1", "cell": {"a": 3.828, "b": 4.866, "c": 5.25, "alpha": 92.94, "beta": 101.53, "gamma": 105.24}, "sites": [["Cu", "1a", 0, 0, 0], ["Ni", "1g", 0, 0.5, 0.5], ["F", "1h", 0.5, 0.5, 0.5], ["F", "2i", 0.0868, 0.848, 0.3012], ["F", "2i", 0.2062, 0.7588, 0.8486]]}}, "notes_on_the_results": {"notes": ["Occupations of the d shells' natural orbitals, out of 1 for each spin, with U = 3 eV on Cu and 2.4 eV on Ni: Cu, majority 0.99 × 3, 0.98, 0.93 and minority 1.00, 0.99 × 2, 0.98, 0.25; Ni, majority 1.00 × 3, 0.93, 0.68 and minority 1.00 × 3, 0.20, 0.16.", "The electrons with a U may settle in several states, and this is the lowest that a search found in this cell.", "Its electrons could fill whole bands, but these overlap the next by at least 0.72 eV.", "The crystal comes out as a metal with its U, which suits insulators: a U favours moments, and an order of charges or orbitals that would open a gap can be missed."]}, "run_times": {"relaxation_and_ground_state": ["r²SCAN+U single point, 6 runs (7 atoms): from 5 s (60 k-points, spin-polarised, light settings) to 93 s (1,120 k-points, spin-polarised) on 4 vCPUs, summing to 2.8 min.", "r²SCAN+U single point, 22 runs (spin-polarised): from 9 s to 26 s (both of those: 7 atoms, 360 k-points, light settings) on 16 vCPUs (AMD EPYC), summing to 5.9 min.", "r²SCAN+U search for the lowest filling of the orbitals, 2 runs (7 atoms, 36 k-points, spin-polarised, light settings): 13 s each on 4 vCPUs (Intel Xeon).", "r²SCAN+U relaxation, 2 runs (7 atoms, spin-polarised): 7 s (490 k-points, 10 steps) and 8 s (1,120 k-points, 9 steps) on one H100 GPU.", "r²SCAN+U relaxation, 3 runs (spin-polarised): from 45 s (7 atoms, 480 k-points, 6 steps) to 2.5 min (14 atoms, 120 k-points, 10 steps) on 4 vCPUs, summing to 5.1 min.", "r²SCAN+U relaxation, 2 runs (spin-polarised, 9 steps): 44 s (7 atoms, 480 k-points) and 45 s (14 atoms, 120 k-points) on 16 vCPUs (AMD EPYC).", "r²SCAN+U single point, 3 runs (14 atoms, spin-polarised): from 39 s to 2.4 min (both of those: 180 k-points, light settings) on 16 vCPUs (AMD EPYC), summing to 5.4 min.", "r²SCAN+U single point (14 atoms, 270 k-points, spin-polarised): 64 s on one H100 GPU.", "r²SCAN+U single point, with its SCF unconverged (14 atoms, 240 k-points, spin-polarised): 17 min on 4 vCPUs (Intel Xeon 6975P-C).", "r²SCAN+U single point with band energies, 2 runs (7 atoms, 1,120 k-points, spin-polarised): 51 s (bands at 665 k-points) and 53 s (bands at 29 k-points) on 4 vCPUs.", "r²SCAN+U single point with band energies (7 atoms, 1,120 k-points, bands at 665 k-points, spin-polarised): 35 s on 16 vCPUs (Intel Xeon).", "Together these used 5.3 vCPU-hours and 79 s of an H100."]}}